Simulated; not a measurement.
{"formula": "Na6PbI8", "space_group": "Fm-3m", "property": "refractive index and optical absorption", "method": {"name": "r²SCAN+rVV10 by independent particles, moved to HSE06's gap, without excitons, local fields, phonons or spin–orbit coupling", "program": "dft", "known_error": "In our tests on 54 crystals with direct gaps over 1.2 eV, it missed the refractive index measured below the gap by 3% on average, while Abbe numbers were about a quarter too high, and absorption near the edge was often only half the measured."}, "notes": ["The onsets share the error of HSE06's gap. In our tests on ten halides of Tl or Pb, HSE06 without spin–orbit coupling missed the measured gap by 0.3 eV on average, either way.", "In our tests on five halides of Tl or Pb, HSE06's gap with the coupling was 0.4 to 1.0 eV narrower than the measured one.", "The remaining notes are on the crystal's structure and ground state.", "Without spin–orbit coupling, the gap in r²SCAN+rVV10 of a halide of Tl or Pb is typically about 10% too narrow.", "With spin–orbit coupling a gap in r²SCAN+rVV10 is usually too narrow, so it needn't be nearer the real one than the gap without."], "caution": "Some of these results are doubtful; see the notes after them.", "values": {"refractive_index_at_long_wavelengths": 1.99, "electronic_permittivity": 3.95, "refractive_index_at_589_nm": 2.07, "abbe_number": 17, "onset_of_direct_absorption_at_1_per_μm_eV": 4.16, "onset_above_band_gap_eV": 0.22, "onset_of_direct_absorption_at_10_per_μm_eV": 4.27, "direct_absorption_at_589_nm_per_μm": 0, "efficiency_of_an_ideal_solar_cell_0.5_μm_thick_by_direct_absorption_percent": 0.0}, "structure": {"cell": {"a": 12.799}, "sites": [["Na", "24d", 0, 0.25, 0.25], ["Pb", "4a", 0, 0, 0], ["I", "8c", 0.25, 0.25, 0.25], ["I", "24e", 0.2524, 0, 0]], "relaxed_in": "r²SCAN+rVV10", "starting_structure": "a calculated one from the Alexandria database"}, "ground_state": {"method": "r²SCAN+rVV10", "program": "dft", "energy_above_hull_meV_per_atom": 1, "magnetic_order": "none"}, "notes_on_the_results": {"notes": ["Every transition is moved up by 0.40 eV, which makes the least direct gap 4.16 eV, as in HSE06. The band gap in HSE06 is 3.94 eV, and without phonons nothing is absorbed between the two.", "The transition across r²SCAN+rVV10's least direct gap, at L, is allowed: its Kane energy 2|p|²/m is 1.71 eV, as a mean over polarisations.", "Up to 11 eV, the mean ε₂, smoothed by 0.1 eV, has peaks of 6.8 at 4.9 eV, 7.7 at 7.4 eV and 5.9 at 8.5 eV.", "Spin–orbit coupling, which is left out, narrows the least direct gap by 0.61 eV, and may move the onsets by as much."]}, "run_times": {"this_property": ["HSE06 single point with band energies (15 atoms, 2×2×2 k-mesh, bands at 1 k-point): 15 s on 16 vCPUs (Intel Xeon).", "r²SCAN+rVV10 single point with independent-particle optics (15 atoms, 3×3×3 k-mesh, 192 bands, k·p interpolation between the k-points): 1.7 min on 4 vCPUs (Intel Xeon).", "r²SCAN+rVV10 single point with independent-particle optics (15 atoms, 3×3×3 k-mesh, 1 k-point for the optics, 42 empty bands): 51 s on 4 vCPUs (Intel Xeon).", "Together these used 14 vCPU-minutes."]}}